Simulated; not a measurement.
{"formula": "VCuZn2", "space_group": "P4/mmm", "property": "relaxed structure and formation energy", "method": {"name": "r²SCAN", "program": "dft", "known_error": "On magnetic metals in our tests, it missed measured formation enthalpies by 0.08 eV per atom and volumes by 2% on average. Its competing phases and elements may have used any of our builds. Put on one zero, their energies agreed within 0.13 meV per atom in nine of ten, but about one magnetic run in fifty ended in another state."}, "notes": ["A learned potential took the relaxation's first steps, and DFT finished it. No distortion of lower symmetry was looked for, except any that an order of spins or orbitals brings, so the crystal may be unstable against one.", "In our tests the cohesive energies of 22 transition metals missed by 0.4 eV per atom on average, and a compound carries its elements' errors in proportion.", "The states at the Fermi level are averaged over about 0.1 eV.", "The formation energy is relative to bcc V, fcc Cu and hcp Zn.", "Our list of phases has no other structure of this formula, so none was compared."], "caution": "Some of these results are doubtful; see the notes after them.", "values": {"formation_energy_eV_per_atom": -0.12, "energy_above_hull_meV_per_atom": 0, "cohesive_energy_eV_per_atom": 3.0, "band_gap_eV": 0.0, "states_at_fermi_level_per_eV_per_atom": 0.32, "unenhanced_sommerfeld_coefficient_mJ_per_K2_per_mol_of_atoms": 0.75, "density_g_per_cm3": 7.73, "volume_Å3_per_atom": 13.17, "magnetic_order": "antiferromagnetic", "kind_of_order_is_decided_in_this_method": true, "net_moment_μB_per_formula_unit": 0.0, "dimensions_of_bonding": 3, "is_polar": false, "nearest_neighbours_Å": {"Cu–Zn": 2.55, "V–V": 2.7}, "neighbours": {"V": "4 V at 2.70 Å and 8 Zn at 2.71 Å [cuboctahedron]", "Cu": "8 Zn at 2.55 Å and 4 Cu at 2.70 Å [cuboctahedron]", "Zn": "4 Cu at 2.55 Å, 4 Zn at 2.70 Å and 4 V at 2.71 Å [cuboctahedron]"}, "shortest_distances_of_other_pairs_Å": {"V–Cu": 3.61}, "lowest_mixture_of_other_formulas": [{"formula": "V2Zn3", "space_group": "I4/mmm", "share_of_atoms": 0.625, "formation_energy_eV_per_atom": -0.134, "structure_is_from": "Alexandria"}, {"formula": "Cu3Zn", "space_group": "I4/mmm", "share_of_atoms": 0.289, "formation_energy_eV_per_atom": -0.076, "structure_is_by_analogy": true}, {"formula": "Cu5Zn8", "space_group": "I-43m", "share_of_atoms": 0.086, "formation_energy_eV_per_atom": -0.126, "structure_is_from": "the Materials Project"}], "energy_above_that_mixture_meV_per_atom": -4}, "structure": {"cell": {"a": 2.7, "c": 7.229}, "sites": [["V", "1a", 0, 0, 0], ["Cu", "1b", 0, 0, 0.5], ["Zn", "2h", 0.5, 0.5, 0.2669]], "relaxed_in": "r²SCAN", "before_relaxation": {"source": "a calculated one from the Alexandria database", "space_group": "P4/mmm", "cell": {"a": 2.661, "c": 7.541}, "sites": [["V", "1a", 0, 0, 0], ["Cu", "1b", 0, 0, 0.5], ["Zn", "2h", 0.5, 0.5, 0.2597]]}}, "notes_on_the_results": {"notes": ["The hull is built from a list of measured and predicted phases of these elements, in the same method. Most of those were relaxed by a learned potential and then loosely by DFT, which in a few left the potential's cell as it was. Where a further search of such a phase's structure and magnetic order ended lower and lowers the hull, that result counts.", "Only some starts reach its moments, and DFT often gives such a metal moments that the real one lacks, so this one's may not be real."]}, "run_times": {"relaxation_and_ground_state": ["The learned potential PET-OMat, first guess at the structure, which DFT may not use (4 atoms): 9 s on 4 vCPUs (AMD EPYC).", "r²SCAN single point, 22 runs: from 5 s (4 atoms, 600 k-points, light settings) to 22 s (8 atoms, 972 k-points, spin-polarised) on 4 vCPUs (AMD EPYC), summing to 3.8 min.", "r²SCAN relaxation, 3 runs (4 atoms, 726 k-points): from 9 s (5 steps) to 17 s (spin-polarised, 6 steps) on 4 vCPUs (AMD EPYC), summing to 41 s.", "r²SCAN relaxation, 2 runs: 9 s (4 atoms, 3,888 k-points, 4 steps) and 11 s (8 atoms, 400 k-points, spin-polarised, 7 steps) on 16 vCPUs (AMD EPYC).", "r²SCAN single point with band energies (8 atoms, 972 k-points, bands at 184 k-points, spin-polarised): 14 s on 16 vCPUs (AMD EPYC).", "Together these used 27 vCPU-minutes."]}}